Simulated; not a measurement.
{"formula": "Mg2In4Ga", "space_group": "P1", "property": "relaxed structure and formation energy", "method": {"name": "r²SCAN", "program": "dft", "known_error": "On alloys and other crystals with few anions or none in our tests, it missed measured formation enthalpies by 0.05 eV per atom and volumes by 1.5% on average. Its competing phases and elements may have used any of our builds. Put on one zero, their energies agreed within 0.13 meV per atom in nine of ten, but about one magnetic run in fifty ended in another state."}, "notes": ["A learned potential took the relaxation's first steps, and DFT finished it. No distortion of lower symmetry was looked for, except any that an order of spins or orbitals brings, so the crystal may be unstable against one.", "The hull is built from a list of measured and predicted phases of these elements, in the same method. Most of those were relaxed by a learned potential and then loosely by DFT, which in a few left the potential's cell as it was.", "The states at the Fermi level are averaged over about 0.1 eV.", "A label such as Mg1 counts that element's sites, in the structure's order.", "The formation energy is relative to hcp Mg, tetragonal In and α-Ga.", "Our list of phases has no other structure of this formula, so none was compared."], "structure": {"cell": {"a": 6.449, "b": 7.147, "c": 7.675, "alpha": 70.56, "beta": 89.58, "gamma": 76.71}, "sites": [["Mg", "1a", 0, 0, 0], ["Mg", "1a", 0.0821, 0.6991, 0.4406], ["Mg", "1a", 0.2211, 0.1408, 0.295], ["Mg", "1a", 0.577, 0.7043, 0.4399], ["In", "1a", 0.2885, 0.8383, 0.717], ["In", "1a", 0.3657, 0.564, 0.1407], ["In", "1a", 0.4357, 0.2921, 0.58], ["In", "1a", 0.4913, 1.0081, 0.0029], ["In", "1a", 0.7349, 0.1163, 0.2994], ["In", "1a", 0.7945, 0.8241, 0.7336], ["In", "1a", 0.8646, 0.5635, 0.1562], ["In", "1a", 0.935, 0.2869, 0.5881], ["Ga", "1a", 0.142, 0.4066, 0.8805], ["Ga", "1a", 0.6602, 0.41, 0.8719]], "relaxed_in": "r²SCAN", "before_relaxation": {"source": "a calculated one from the Alexandria database", "space_group": "P1", "cell": {"a": 6.547, "b": 7.035, "c": 7.987, "alpha": 71.18, "beta": 89.19, "gamma": 74.93}, "sites": [["Mg", "1a", 0, 0, 0], ["Mg", "1a", 0.0805, 0.7, 0.4325], ["Mg", "1a", 0.2197, 0.1371, 0.2989], ["Mg", "1a", 0.5768, 0.7021, 0.4361], ["In", "1a", 0.2887, 0.833, 0.715], ["In", "1a", 0.3644, 0.5607, 0.1448], ["In", "1a", 0.435, 0.2862, 0.5845], ["In", "1a", 0.4954, 0.9992, 0.0101], ["In", "1a", 0.7317, 0.1204, 0.2992], ["In", "1a", 0.7935, 0.8213, 0.73], ["In", "1a", 0.8661, 0.5589, 0.1537], ["In", "1a", 0.9349, 0.2863, 0.5921], ["Ga", "1a", 0.1447, 0.4043, 0.8819], ["Ga", "1a", 0.6474, 0.4045, 0.8732]]}}, "values": {"formation_energy_eV_per_atom": -0.038, "energy_above_hull_meV_per_atom": 72, "cohesive_energy_eV_per_atom": 2.3, "band_gap_eV": 0.0, "states_at_fermi_level_per_eV_per_atom": 0.37, "unenhanced_sommerfeld_coefficient_mJ_per_K2_per_mol_of_atoms": 0.88, "density_g_per_cm3": 5.93, "volume_Å3_per_atom": 23.12, "magnetic_order": "none", "dimensions_of_bonding": 3, "is_polar": true, "nearest_neighbours_Å": {"In–Ga": 3.03, "Mg–In": 3.05, "Mg–Ga": 3.08}, "neighbours": {"Mg1": "8 In at 3.08 to 3.29 Å, 2 Ga at 3.08 and 3.09 Å and 2 Mg at 3.22 and 3.32 Å [cuboctahedron]", "Mg2": "7 In at 3.05 to 3.19 Å, 4 Mg at 3.20 to 3.32 Å and 1 Ga at 3.30 Å [cuboctahedron]", "Mg3": "1 Ga at 3.09 Å, 8 In at 3.09 to 3.28 Å and 3 Mg (1 at 3.22, 1 at 3.27 and 1 at 3.31 Å) [cuboctahedron]", "Mg4": "8 In at 3.06 to 3.30 Å, 3 Mg (1 at 3.20, 1 at 3.25 and 1 at 3.27 Å) and 1 Ga at 3.25 Å [cuboctahedron]", "In1": "4 Mg at 3.05 to 3.21 Å, 6 In at 3.16 to 3.41 Å and 2 Ga at 3.28 Å [cuboctahedron]", "In2, In4, In7 and In8": "2 Ga at 3.03 to 3.16 Å, 6 In at 3.13 to 3.45 Å and 4 Mg at 3.09 to 3.30 Å [cuboctahedron]", "In3 and In6": "2 Ga at 3.11 to 3.17 Å, 3 Mg at 3.11 to 3.19 Å and 7 In at 3.13 to 3.45 Å [cuboctahedron]", "In5": "5 Mg at 3.08 to 3.28 Å, 6 In at 3.17 to 3.37 Å and 1 Ga at 3.22 Å [cuboctahedron]", "Ga1": "7 In at 3.06 to 3.28 Å, 3 Mg (2 at 3.09 and 1 at 3.30 Å) and 1 Ga at 3.10 Å", "Ga2": "8 In at 3.03 to 3.28 Å, 2 Mg at 3.08 and 3.25 Å and 1 Ga at 3.10 Å"}, "lowest_mixture_of_other_formulas": [{"formula": "Mg2In5", "space_group": "P4/mbm", "share_of_atoms": 0.5, "formation_energy_eV_per_atom": -0.096, "structure_is_by_analogy": true}, {"formula": "MgInGa", "space_group": "F-43m", "share_of_atoms": 0.429, "formation_energy_eV_per_atom": -0.144, "structure_is_from": "Alexandria"}, {"formula": "In", "share_of_atoms": 0.071}], "energy_above_that_mixture_meV_per_atom": 72}, "notes_on_the_results": {"notes": ["No moments survive from a start with parallel spins."]}, "run_times": {"relaxation_and_ground_state": ["The learned potential PET-MAD, first guess at the structure, which DFT may not use (14 atoms): 15 s on 4 vCPUs (AMD EPYC).", "r²SCAN single point, 4 runs (14 atoms): from 13 s (120 k-points, light settings) to 34 s (288 k-points) on 16 vCPUs (AMD EPYC), summing to 89 s.", "r²SCAN relaxation, 2 runs (14 atoms): 46 s (120 k-points, 9 steps) and 58 s (288 k-points, 5 steps) on 16 vCPUs (AMD EPYC).", "r²SCAN single point with band energies (14 atoms, 144 k-points, bands at 384 k-points): 50 s on 16 vCPUs (AMD EPYC).", "Together these used 66 vCPU-minutes."]}}